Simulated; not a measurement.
{"material": "amorphous Ti₈₂Ba₁₈ oxide", "nominal_atomic_percent": {"Ba": 6.38, "O": 64.54, "Ti": 29.08}, "how_its_cells_were_made": "The learned potential PET-MAD-S 1.6 cooled 6 melts of about 100 atoms (starting temperature 3000 to 3300 K) at 66 to 73 K/ps, with its pressure corrected to DFT's, to 45% of their starting temperature, and then to 300 K in a few ps. VASP, in r²SCAN+rVV10 without spin, then relaxed each glass's atoms and volume at 0 K. Springs kept the hot anions from pairing. So fast a quench leaves more disorder than a real glass has, and the composition may really crystallise or unmix.", "cell": "Number 5 of 6. One cell's values scatter about the glass's.", "atoms_in_the_cell": {"Ba": 7, "O": 65, "Ti": 29}, "structure": {"method": "A learned potential's quench, last relaxed in r²SCAN+rVV10 by our DFT code.", "cubic_cell_side_angstrom": 10.985, "positions_angstrom": {"Ba": [[9.58, 8.35, 6.66], [0.92, 8.9, 10.88], [3.64, 0.91, 6.44], [8.51, 3.27, 2.53], [5.05, 5.22, 3.31], [9.49, 1.7, 9.52], [1.25, 4.62, 1.05]], "O": [[4.16, 4.41, 10.3], [7.09, 8.43, 0.5], [10.09, 0.36, 1.52], [1.12, 4.14, 9.44], [0.5, 10.48, 6.87], [8.53, 9.32, 2.84], [7.45, 9.25, 5.52], [5.23, 6.88, 1.07], [3.14, 5.96, 5.22], [6.02, 4.95, 8.48], [9.35, 4.27, 5.02], [3.78, 8.5, 10.26], [2.69, 2.44, 10.75], [4.84, 9.55, 2.06], [7.92, 10.5, 8.3], [5.15, 1.37, 1.03], [8.02, 3.53, 7.38], [2.58, 5.17, 7.84], [2.19, 1.99, 8.34], [9.64, 1.25, 3.97], [3.25, 3.37, 2.43], [3.44, 8.34, 7.05], [7.57, 6.5, 2.8], [3.65, 9.79, 4.82], [6.07, 2.77, 3.41], [0.0, 8.0, 2.16], [6.51, 0.34, 4.65], [6.24, 1.62, 6.98], [0.84, 7.67, 8.18], [4.39, 0.48, 9.24], [5.85, 9.81, 10.0], [7.56, 0.61, 2.47], [9.66, 4.03, 0.11], [9.06, 6.76, 0.79], [7.35, 6.82, 6.64], [1.37, 8.28, 5.54], [10.56, 10.02, 4.35], [6.42, 2.58, 9.78], [7.55, 0.31, 10.9], [7.44, 5.74, 10.17], [1.29, 1.87, 2.21], [1.12, 4.29, 3.85], [2.54, 10.09, 8.59], [3.11, 3.2, 5.32], [1.48, 10.17, 2.78], [5.48, 4.49, 5.9], [0.2, 6.31, 10.21], [5.51, 9.96, 7.08], [10.28, 7.16, 4.43], [8.36, 7.79, 8.96], [4.27, 3.28, 7.74], [0.58, 0.37, 9.93], [5.14, 7.59, 4.93], [0.21, 5.27, 6.46], [10.13, 5.35, 2.73], [5.66, 7.81, 8.29], [10.46, 2.3, 6.92], [9.79, 5.15, 8.43], [2.76, 0.03, 0.59], [3.8, 0.88, 3.19], [8.83, 0.22, 6.0], [1.12, 1.34, 4.71], [6.53, 4.59, 1.1], [2.61, 8.03, 3.33], [9.34, 9.56, 10.73]], "Ti": [[10.77, 5.33, 4.61], [3.25, 7.81, 5.14], [6.14, 3.5, 7.27], [3.18, 1.6, 1.33], [8.58, 10.37, 1.29], [10.67, 0.76, 5.84], [5.79, 1.14, 3.07], [7.81, 9.34, 9.77], [3.36, 9.94, 3.1], [1.7, 8.96, 7.29], [0.7, 8.64, 3.72], [5.18, 8.61, 0.54], [0.73, 5.65, 8.44], [2.13, 2.82, 3.78], [4.37, 9.43, 8.78], [0.18, 0.59, 3.02], [6.95, 6.6, 8.39], [6.12, 8.25, 6.24], [9.4, 7.0, 2.64], [5.82, 0.89, 10.38], [8.26, 10.71, 4.12], [5.94, 4.28, 10.33], [9.66, 3.94, 6.83], [3.63, 4.58, 6.36], [2.25, 0.76, 9.72], [9.45, 5.58, 10.3], [7.04, 0.04, 6.71], [7.11, 6.49, 1.02], [2.88, 3.57, 9.07]]}}, "density": {"method": "The volume that VASP's r²SCAN+rVV10 gave after the learned potential's quench.", "known_error": "It was 4% from the measured density (root mean square) in 45 oxide glasses and dense films.", "g_per_cm3": 4.25}, "thermal_conductivity": {"method": "Calculated by the harmonic theory of Allen and Feldman, in r²SCAN+rVV10 without spin, by our plane-wave PAW DFT code. That relaxed the cell's atoms again at its volume, to 0.003 eV/Å, and found its force constants by perturbation theory, at 500 eV and Γ. They were interpolated to 4×4×4 wavevectors, with the long-ranged forces of the Born charges. A mode's diffusivity sums its couplings to the others by the heat flux, and we gave that sum's delta function a Gaussian's standard deviation of 1.1 meV, which is four spacings of the lower half of the modes. The modes have Bose–Einstein statistics, and the structure is frozen at every temperature. Anharmonicity, the long free paths of sound waves, any electrons' heat and a film's interfaces are left out.", "known_error": "It usually reads low, and it failed its check on films. For about 55 bulk oxide glasses at room temperature, it gave a median 0.8 of the measured value, and 0.65 to 1.1 for eight in ten. About a quarter of those were measured as diffusivities, which we multiplied by our own heat capacities. For 19 oxide and nitride films the median was 0.8 too, but that range was 0.5 to 1.6, and it predicted the changes between one laboratory's films no better than assuming none. In–Zn and In–Ga–Zn oxides read 0.45 to 0.75, and no oxide of Hf or Zr could be checked. Other temperatures are nearly unchecked, and the cold values can be much lower still, as Si₃N₄'s was at 100 K.", "at_300_k_w_per_m_k": 0.869, "along_x_y_and_z_at_300_k_w_per_m_k": [0.884, 0.823, 0.9], "by_temperature_w_per_m_k": {"100 K": 0.396, "150 K": 0.573, "200 K": 0.705, "250 K": 0.8, "300 K": 0.869, "400 K": 0.957, "500 K": 1.01, "600 K": 1.04}}, "dielectric_response": {"method": "Perturbation theory in r²SCAN+rVV10 by our DFT code, on a shifted 2×2×2 mesh, with the ions' part from the harmonic modes at Γ. One soft mode can dominate that part in a cell.", "known_error": "These weren't themselves checked against measurements. In 356 oxide cells both constants were a median 2% above those of a method in VASP, whose static constant erred by about 25% against measured oxides. That one was 1.6 to 1.8 times too high for five of nine films with much La or Zr, and only 0.4 to 0.6 of the four highest measured constants, those of Nb₂O₅, SrTa₂O₆, LaLuO₃ and a bismuth borate.", "electronic_dielectric_constant": 4.67, "static_dielectric_constant": 21.6, "mean_born_charges_e": {"Ba": 2.93, "O": -2.47, "Ti": 4.83}}, "run_times": ["r²SCAN+rVV10 relaxation, perturbation theory with a field and Allen–Feldman sums in our DFT code (101 atoms): 536 s on 16 vCPUs (AMD EPYC)."]}